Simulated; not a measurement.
{"formula": "TaCr2", "space_group": "Fd-3m", "property": "electric field gradients and quadrupole couplings", "method": {"name": "r²SCAN", "program": "dft", "known_error": "In our tests on 74 crystals, 83 quadrupole couplings of various elements lay typically 10% from the measured ones, and within 25% four times in five, though small ones can be far off."}, "notes": ["The gradients are for atoms at rest. Vzz is the tensor's principal value of largest size. A coupling is the size of eQVzz/h, for the isotope's tabulated quadrupole moment Q (Stone, IAEA, INDC(NDS)-0833, 2021).", "Spin–orbit coupling is left out, which can move the gradients at and beside Ta. In our tests it moved some heavy elements' by next to nothing, and Bi's in Bi₂Se₃ by over half.", "The remaining notes are on the crystal's structure and ground state.", "r²SCAN puts the magnetic metals Cr, Fe and Co too low in energy beside many of their compounds, so one that has been made can seem unstable, most of all where that element is among its competing phases."], "values": {"sites": {"Ta": {"Vzz_1e21_V_per_m2": 0.0}, "Cr": {"Vzz_1e21_V_per_m2": -1.68, "asymmetry": 0.0, "Vzz_axis": "along ⟨111⟩", "isotope": "53Cr", "quadrupole_coupling_size_MHz": 6.1, "highest_NQR_line_MHz": 3.05}}}, "structure": {"origin_choice": 2, "cell": {"a": 6.893}, "sites": [["Ta", "8a", 0.125, 0.125, 0.125], ["Cr", "16d", 0.5, 0.5, 0.5]], "relaxed_in": "r²SCAN", "starting_structure": "a calculated one from the Materials Project"}, "ground_state": {"method": "r²SCAN", "program": "dft", "energy_above_hull_meV_per_atom": 60, "magnetic_order": "none"}, "notes_on_the_results": {"notes": ["By Löwdin's projections, Cr's d orbitals hold 5.23 electrons, and dxy + dx²−y² − (dxz + dyz)/2 − dz² is −0.05, with z along the axis of Vzz. These counts move charge from anions to cations, so they compare only between sites with like neighbours, and to about 0.03 electron. A positive imbalance makes Vzz more positive, but uneven p orbitals, which aren't counted, often outweigh it."]}, "run_times": {"this_property": ["r²SCAN single point with electric field gradients, 2 runs (6 atoms): 13 s (13×13×13 k-mesh) and 20 s (17×17×17 k-mesh) on 4 vCPUs (Intel Xeon).", "r²SCAN single point (6 atoms, 10×10×10 k-mesh): 8 s on 4 vCPUs (Intel Xeon).", "Together these used 2.7 vCPU-minutes."]}}